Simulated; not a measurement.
{"formula": "Ca2YBiO6", "space_group": "R3", "property": "refractive index and optical absorption", "method": {"name": "r²SCAN by independent particles, moved to HSE06's gap, without excitons, local fields, phonons or spin–orbit coupling", "program": "dft", "known_error": "In our tests on 54 crystals with direct gaps over 1.2 eV, it missed the refractive index measured below the gap by 3% on average, while Abbe numbers were about a quarter too high, and absorption near the edge was often only half the measured."}, "notes": ["The onsets share the error of HSE06's gap. In our tests on 150 semiconductors to which it gave 1 to 4 eV, HSE06 missed the measured gap by 0.3 eV on average, and was up to about 1 eV too narrow in ionic ones.", "The remaining notes are on the crystal's structure and ground state.", "The gap in r²SCAN is typically 20 to 30% too narrow, by our tests."], "structure": {"cell": {"a": 5.77, "c": 14.835}, "sites": [["Ca", "3a", 0, 0, 0], ["Ca", "3a", 0, 0, 0.4981], ["Y", "3a", 0, 0, 0.2212], ["Bi", "3a", 0, 0, 0.7152], ["O", "9b", 0.0594, 0.3415, 0.7849], ["O", "9b", 0.0678, 0.7001, 0.2893]], "relaxed_in": "r²SCAN", "starting_structure": "a calculated one from the Alexandria database"}, "values": {"refractive_index_at_long_wavelengths": 1.98, "electronic_permittivity": 3.92, "refractive_index_at_589_nm": 2.04, "refractive_index_at_589_nm_by_polarisation": {"across c": 2.05, "along c": 2.02}, "birefringence_at_long_wavelengths": 0.034, "birefringence_at_589_nm": 0.037, "abbe_number": 21, "onset_of_direct_absorption_at_1_per_μm_eV": 3.98, "onset_above_band_gap_eV": 0.17, "onset_of_direct_absorption_at_10_per_μm_eV": 4.15, "direct_absorption_at_589_nm_per_μm": 0, "efficiency_of_an_ideal_solar_cell_0.5_μm_thick_by_direct_absorption_percent": 0.0}, "ground_state": {"method": "r²SCAN", "program": "dft", "energy_above_hull_meV_per_atom": 0, "magnetic_order": "none"}, "notes_on_the_results": {"notes": ["Every transition is moved up by 0.99 eV, which makes the least direct gap 3.96 eV, as in HSE06. The band gap in HSE06 is 3.81 eV, and without phonons nothing is absorbed between the two.", "The transition across r²SCAN's least direct gap, at Γ, is allowed: its Kane energy 2|p|²/m is 1.01 eV, as a mean over polarisations (1.5 across c and 0.00 along c). That is summed over the 2 transitions within about 0.03 eV of the lowest. Another strong transition lies only 0.03 eV higher, and isn't counted.", "The polarisations' onsets lie close together: their spread, from where one reaches 1 per μm to where all do, is 0.01 eV.", "Up to 11 eV, the mean ε₂, smoothed, has peaks of 4.6 at 4.5 eV, 5.3 at 7.7 eV and 5.3 at 8.6 eV."]}, "run_times": {"this_property": ["HSE06 single point with band energies (10 atoms, 4×4×4 k-mesh, bands at 1 k-point): 23 s on 16 vCPUs (AMD EPYC).", "r²SCAN single point with independent-particle optics, 2 runs (10 atoms, 5×5×5 k-mesh): 12 s (1 k-point for the optics, 32 empty bands) and 8.5 min (46 empty bands) on 4 vCPUs (AMD EPYC).", "Together these used 41 vCPU-minutes."]}}